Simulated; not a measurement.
{"formula": "ScCu2As2", "space_group": "P-3m1", "property": "orbital make-up of the electronic states", "method": {"name": "r²SCAN, with Löwdin's projections of the states", "program": "our DFT code", "known_error": "In our tests on 61 crystals, our DFT code and VASP agreed within 0.05 eV on a centre and 1 point on a share nine times in ten, but another choice of orbitals often changes a share by 10 to 60% of itself, and typically moves a centre by 0.1 eV, or by 0.3 for an early metal's d and 0.7 for a metal's p."}, "notes": ["Our DFT code projects the states on free atoms' orbitals, made orthogonal by Löwdin's method, and our own script averages over energy, so counts and shares are approximate.", "A shell's centre is the mean energy of the middle 80% of its filled states, over all its element's atoms, and its marks are the means around their 10% and 90% points. Its count includes its share of the bonds, so a formally empty shell has one too.", "Energies are from the Fermi level, and states are counted down to −12 eV, or −17 for Sc 3d, As 4s and As 4p. A shell may have gaps between its marks, so its centre is a mean and needn't be a level. Weight in a distant band can pull a mark far out, and the centre too.", "Densities of states are of both spins, and are converged to about 5%, except beside narrow peaks and in dips. Those at the Fermi level are averaged over about 0.1 eV, so beside a steep edge they take in its tail.", "The rest of the states lies in shells that aren't named, such as most elements' outer s, or in no orbital, as between the atoms. Most metals' empty p shells aren't projected on, so their neighbours' counts and shares take in part of that weight.", "The d shell of Sc is wide enough to take in part of the neighbours' states, so its weight in the filled states and at the Fermi level can be too high."], "values": {"filled_shells": {"Sc 3d": {"electrons_per_atom": 1.9, "centre_eV": -2.3, "lower_mark_eV": null, "upper_mark_eV": -0.4}, "Cu 3d": {"electrons_per_atom": 9.7, "centre_eV": -2.92, "lower_mark_eV": -4.1, "upper_mark_eV": -1.5}, "As 4s": {"electrons_per_atom": 1.6, "centre_eV": -11.36, "lower_mark_eV": -12.1, "upper_mark_eV": -7.5}, "As 4p": {"electrons_per_atom": 4.2, "centre_eV": -3.26, "lower_mark_eV": -5.4, "upper_mark_eV": -0.6}}, "states_at_the_fermi_level_per_eV_per_atom": 0.4, "mean_states_per_eV_per_atom_in_ranges_from_the_fermi_level": {"−1.5 to 0 eV": 0.66, "−0.3 to 0 eV": 0.54, "0 to 0.3 eV": 0.31, "0 to 1.5 eV": 0.15}, "shares_at_the_fermi_level_percent": {"As 4p": 51, "Cu 3d": 26, "Sc 3d": 16, "As 4s": 2, "the rest": 5}, "states_at_the_fermi_level_per_eV_per_atom_of_its_element": {"Sc 3d": 0.32, "Cu 3d": 0.26, "As 4s": 0.015, "As 4p": 0.51}}, "structure": {"cell": {"a": 3.95, "c": 6.331}, "sites": [["Sc", "1a", 0, 0, 0], ["Cu", "2d", "1/3", "2/3", 0.365], ["As", "2d", "1/3", "2/3", 0.7533]], "relaxed_in": "r²SCAN", "starting_structure": "a calculated one from the Alexandria database"}, "ground_state": {"method": "r²SCAN", "program": "our DFT code", "energy_above_hull_meV_per_atom": 10, "magnetic_order": "none"}, "notes_on_the_results": {"notes": ["Part of Sc 3d lies far down, among the s bands, which pull its lower mark down to −7.5 eV, so that isn't given as a value.", "Within 1.5 eV of the Fermi level the density of states, per eV and atom and averaged over about 0.1 eV, is highest (0.86) at −0.50 eV. Within 1.5 eV of the Fermi level it is lowest (0.047) at +1.15 eV."]}, "run_times": {"this_property": ["Our DFT code, r²SCAN single point with density of states (5 atoms, 600 k-points, 3,971-point k-mesh for the density of states): 23 s on 4 vCPUs (AMD EPYC)."]}}